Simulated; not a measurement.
{"what": "Modifying a surface, as before an etch: added Br, on bare NbN(100)", "coverage": "6 Br atoms in the cell, which is 7.7 per nm², or 3/4 for each (1×1) cell of the unreconstructed face", "series": "The coverage changes, through 1, 2, 4, 6, 8 and 12 in the cell.", "method": "Plane-wave PAW DFT in our DFT code, with a smooth cutoff centred on 570 eV, a shifted 4×4 mesh, a dipole correction, and Gaussian smearing of 0.2 eV, extrapolated to zero. Slabs and gases were relaxed in r²SCAN+rVV10. RPBE and rev-vdW-DF2 are single points on the r²SCAN+rVV10 structures and lattice, and of those only rev-vdW-DF2 has dispersion. The cell keeps the untreated lattice, so a modified layer can be strained. Energies have no zero-point, thermal or spin–orbit terms, and none is a barrier. Each slab's energy had a search for lower electronic states, spin-polarised ones included. Each gas is the lowest of a few shapes, in each functional's own lowest spin, which needn't be the measured ground state.", "starting_surface": "Nb₃₂N₃₂, over 77.5 Å². The slab was cut from the bulk crystal, with 4 atomic layers. The lowest 2 are held at the bulk's places.", "search": "Basin hopping with short anneals, on the learned potentials PET-MAD-XS and PET-MAD-S (1.6), which have no spin, tried 6,985 structures, with the added atoms on the surface, in its bonds and beneath it. From the lowest, 200 more were tried on another learned potential. The lowest structures on like materials and with other added elements were also tried here, first on a learned potential. The surface's own atoms could move, but none was added or lost. A structure didn't count if a molecule had come off, if two like added atoms had bonded, if one lay among the held atoms, or if it stood over 6 Å above the starting top. DFT calculated 20 of them and relaxed 10, with PET-MAD-S choosing the optimiser's steps. DFT ranked them without spin, apart from the few that had a search for lower states, and then tried 9 of the others again with spin. The lowest in this cell needn't be the real surface's form, nor one that it can reach.", "known_errors": "This surface's values haven't been checked against measurements. On elemental metals, r²SCAN+rVV10 overbound 14 measured adatoms by a mean 12% of their bonds (0.41 eV), and RPBE erred by 5%. Against nine measured enthalpies of reactions among main-group gases, the bare electronic energies were off by a mean 2% (0.16 eV) in r²SCAN+rVV10, 8% in RPBE, 5% in rev-vdW-DF2 and 2% in HSE06. Against four of tungsten's fluorides, which also lack spin–orbit coupling, r²SCAN+rVV10 overbound by a mean 7% (0.9 eV). Removal energies haven't been checked against measurements, and aren't etch rates. They can jump by several eV between coverages, with how well the hole heals. Of about 1,600 whose remaining atoms another calculation also reached, a fifth were over 10% lower with the rest in its lowest known form. RPBE's removal energies can be far below the others'. In one test each on Si, TiN and HfO₂, relaxing the slabs in RPBE at its own volume raised them by 1, 5 and 19% (up to 0.65 eV), which closed under a fifth of that difference. A second search, twice as hard and from another seed, ended over 0.05 eV a cell above or below the first in 3 of 78 plain overlayers, and in 33 of 76 rebuilt layers. Those 33 differed by a median 3% of the mean reaction energy (0.04 eV), and four by over 10%. On the same structures and one k-point, VASP differed from our DFT code by a mean 0.7% in both 173 reaction energies (0.01 eV) and 100 removal energies (0.03 eV).", "doubts": ["Some of these results are doubtful; see the notes after them."], "lowest_structure_in_r²SCAN+rVV10": "The added atoms lie on the surface, and break none of its back bonds.", "reaction_energies_eV (negative is downhill)": [{"reaction": "1/2 Br₂(g) → Br(surface)", "mean_from_the_starting_surface": {"r²SCAN+rVV10": -2.06, "RPBE": -1.3, "rev-vdW-DF2": -1.85}, "methods_on_its_sign": "they agree", "mean_from_4_to_6_in_the_cell": {"r²SCAN+rVV10": -1.52, "RPBE": -0.65, "rev-vdW-DF2": -1.43}}, {"reaction": "Br(g) → Br(surface)", "mean_from_the_starting_surface": {"r²SCAN+rVV10": -3.23, "RPBE": -2.41, "rev-vdW-DF2": -3.09}, "methods_on_its_sign": "they agree"}, {"reaction": "HBr(g) → Br(surface) + 1/2 H₂(g)", "mean_from_the_starting_surface": {"r²SCAN+rVV10": -1.53, "RPBE": -0.82, "rev-vdW-DF2": -1.4}, "methods_on_its_sign": "they agree"}], "taking_off_an_atom": {"about": "The energy to take one atom of the surface into the gas, alone or with ligands from within 5 Å. PET-MAD-S ranked up to 12 unlike atoms that have enough within that reach, mostly with only their own and the nearest others, and DFT relaxed what the easiest of those left behind. That had no further search, so each value is an upper bound on its reaction's energy in this cell. A lone atom was taken from a modified site. Bonds and moves are net changes, since a like atom can drop into the hole. Only these products were tried.", "from_this_surface": [{"leaves_as": "NbBr(g)", "its_unpaired_electrons_in_r²SCAN+rVV10": 4, "energy_eV": {"r²SCAN+rVV10": 7.27, "RPBE": 5.62, "rev-vdW-DF2": 7.95}, "methods_on_the_sign": "they agree", "bonds_cut": {"Nb–N": 5}, "its_ligands": "It had 1 of its 1 ligand already.", "atoms_tried": 4, "largest_move_of_the_rest_Å": 0.29}, {"leaves_as": "NbBr₅(g)", "its_unpaired_electrons_in_r²SCAN+rVV10": 0, "energy_eV": {"r²SCAN+rVV10": 5.15, "RPBE": 1.6, "rev-vdW-DF2": 5.01}, "methods_on_the_sign": "they agree", "bonds_cut": {"Nb–N": 5, "Nb–Br": 4}, "its_ligands": "It had 1 of its 5 ligands, and took 4 from other atoms.", "atoms_tried": 1, "largest_move_of_the_rest_Å": 0.27}], "from_the_starting_surface": [{"leaves_as": "Nb(g)", "its_unpaired_electrons_in_r²SCAN+rVV10": 5, "energy_eV": {"r²SCAN+rVV10": 8.64, "RPBE": 7.92, "rev-vdW-DF2": 9.38}, "methods_on_the_sign": "they agree", "bonds_cut": {"Nb–N": 5}, "atoms_tried": 1, "largest_move_of_the_rest_Å": 0.2}]}, "the_modified_layer": {"about": "All in r²SCAN+rVV10, as means over each group. For the surface's own atoms, two numbers are the values before and after the modification. Bonds are judged by distance. A back bond joins two of the starting surface's atoms, other than H and terminal groups, and counts as broken once it's 25% longer or another atom has gone into it. ICOHP (more negative for a stronger covalent bond, and not a bond energy) and the bond order ICOBI come from our DFT code's own, still provisional projection, and compare only between bonds of the same elements. Bader's charges are left out where their basins are in doubt. Löwdin's depend on the projection, and show only trends.", "added_atoms": [{"atoms": "6 Br, bonded to 1 Nb", "height_over_those_Å": 2.45, "Bader_charge_e": -0.45, "Löwdin_charge_e": -0.18, "Br–Nb": {"length_Å": 2.482, "range_Å": [2.45, 2.51], "ICOHP_eV": -4.56, "ICOBI": 0.91}}], "lowest_and_highest_added_atom_over_the_starting_top_Å": [2.33, 2.43], "mean_distance_to_the_nearest_like_added_atom_Å": {"Br": 3.43}, "the_surface's_atoms": [{"atoms": "6 Nb, bonded to 1 Br of the added atoms", "rise_Å": 0.23, "Bader_charge_e": [1.81, 2.03], "change_of_Löwdin_charge_e": 0.06, "back_bonds_an_atom": {"before": 5.0, "kept": 5.0}, "kept_back_bonds": {"to": "N", "length_Å": [2.19, 2.213], "ICOHP_eV": [-3.76, -3.43], "ICOBI": [0.57, 0.491]}}], "broken_back_bonds_in_the_cell": 0}, "levels_eV": {"work_function_before_and_after": {"r²SCAN+rVV10": [3.18, 5.88], "RPBE": [3.0, 5.57], "rev-vdW-DF2": [3.56, 5.84]}, "its_change": {"r²SCAN+rVV10": 2.7, "RPBE": 2.56, "rev-vdW-DF2": 2.28}}, "other_structures": {"others_that_r²SCAN+rVV10_relaxed_to_within_0.01_to_0.2_eV_a_cell": 3, "some_with_other_sites_or_bonds (which needn't be the next lowest)": [{"r²SCAN+rVV10_energy_above_this_one_eV_a_cell": 0.1, "added_atoms": "4 Br bonded to 2 Nb; 2 Br bonded to 1 Nb. Broken bonds of the surface's own: 1."}, {"r²SCAN+rVV10_energy_above_this_one_eV_a_cell": 0.17, "added_atoms": "4 Br bonded to 1 Nb; 2 Br bonded to 2 Nb. Broken bonds of the surface's own: 1."}]}, "structure": {"about": "Relaxed in r²SCAN+rVV10, in Cartesian Å, and without its 32 deepest atoms.", "cell": [[8.805, 0.0, 0.0], [0.0, 8.805, 0.0], [0.0, 0.0, 26.0]], "added": ["Br 6.58 2.20 11.19", "Br 6.58 6.61 11.19", "Br 0.43 8.79 11.13", "Br 0.43 4.39 11.13", "Br 3.96 4.40 11.08", "Br 3.96 0.00 11.08"], "others": ["Nb 6.59 6.62 8.74", "Nb 6.59 2.22 8.74", "N 6.62 4.41 8.70", "N 6.62 0.01 8.70", "Nb 0.00 8.79 8.67", "Nb 0.00 4.39 8.67", "N 8.78 2.20 8.64", "N 8.78 6.60 8.64", "Nb 4.43 4.40 8.62", "Nb 4.43 8.80 8.62", "N 4.39 6.60 8.59", "N 4.39 2.19 8.58", "N 2.20 0.03 8.49", "N 2.20 4.43 8.49", "Nb 2.15 2.24 8.44", "Nb 2.15 6.65 8.44", "Nb 6.51 4.32 6.52", "Nb 6.50 8.72 6.52", "Nb 0.13 2.30 6.49", "Nb 0.13 6.71 6.48", "Nb 4.53 6.68 6.45", "Nb 4.53 2.28 6.45", "N 6.72 2.13 6.45", "N 6.72 6.53 6.45", "N 8.72 0.09 6.44", "N 8.72 4.50 6.44", "N 4.30 4.47 6.41", "N 4.29 0.07 6.41", "Nb 2.08 8.63 6.41", "Nb 2.08 4.22 6.41", "N 2.33 2.03 6.36", "N 2.33 6.43 6.36"]}, "second_code": {"method": "r²SCAN+rVV10 single points on the same structures, in our DFT code and in VASP (600 eV), in eV. Both use one k-point, so they compare the codes and aren't converged values.", "1/2 Br₂(g) → Br(surface)": {"our DFT code": -2.01, "VASP": -2.01}}, "notes_on_the_results": {"doubts": ["In r²SCAN+rVV10 the work function of the slab's held back has moved by -0.25 eV (7%), so the slab is thin for this layer."]}, "run_times": ["r²SCAN+rVV10 relaxation of the starting surface in our DFT code, with other functionals' single points (64 atoms): 2,398 s on 16 vCPUs (Intel Xeon).", "r²SCAN+rVV10 relaxations of a gas in our DFT code, with other functionals' single points, 7 runs (1 to 6 atoms): 29 to 4,189 s each on 8 vCPUs (AMD EPYC, AMD EPYC 9755).", "relaxations with the treatment undone, on the learned potential PET-MAD-S (1.6): 32 s on 32 vCPUs (AMD EPYC 9755).", "r²SCAN+rVV10 relaxations of the surfaces that products leave behind, in our DFT code, with other functionals' single points, 2 runs (63 to 68 atoms): 1,122 to 2,591 s each on 32 vCPUs (AMD EPYC 9755, Intel Xeon 6975P-C).", "basin hopping on the learned potentials PET-MAD-XS and PET-MAD-S (1.6), 2 runs (70 atoms): 622 to 890 s each on 16 vCPUs (AMD EPYC, Intel Xeon).", "relaxations with a learned potential, and not DFT, 2 runs (70 atoms): 3 to 14 s each on one shared H100.", "r²SCAN+rVV10 relaxations of a coverage's candidates in our DFT code, with other functionals' single points, 2 runs (70 atoms): 3,393 to 6,317 s each on 32 vCPUs (AMD EPYC 9755, Intel Xeon 6975P-C).", "a look for atoms to remove, on the learned potential PET-MAD-S (1.6): 34 s on 32 vCPUs (AMD EPYC 9755).", "single point with r²SCAN+rVV10 in our DFT code, 2 runs (64 to 70 atoms): 249 to 504 s each on 16 vCPUs (AMD EPYC 9755)."]}